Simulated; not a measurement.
{"formula": "La2Ni4Sn3Ge", "space_group": "P-4m2", "property": "orbital make-up of the electronic states", "method": {"name": "r²SCAN, with Löwdin's projections of the states", "program": "our DFT code", "known_error": "In our tests on 61 crystals, our DFT code and VASP agreed within 0.05 eV on a centre and 1 point on a share nine times in ten, but another choice of orbitals often changes a share by 10 to 60% of itself, and typically moves a centre by 0.1 eV, or by 0.3 for an early metal's d and 0.7 for a metal's p."}, "notes": ["Our DFT code projects the states on free atoms' orbitals, made orthogonal by Löwdin's method, and our own script averages over energy, so counts and shares are approximate.", "A shell's centre is the mean energy of the middle 80% of its filled states, over all its element's atoms, and its marks are the means around their 10% and 90% points. Its count includes its share of the bonds, so a formally empty shell has one too.", "Energies are from the Fermi level, and states are counted down to −12 eV, or −17 for La 5d, Sn 5s, Sn 5p, Ge 4s and Ge 4p. A shell may have gaps between its marks, so its centre is a mean and needn't be a level. Weight in a distant band can pull a mark far out, and the centre too.", "Densities of states are of both spins, and are converged to about 5%, except beside narrow peaks and in dips. Those at the Fermi level are averaged over about 0.1 eV, so beside a steep edge they take in its tail.", "The rest of the states lies in shells that aren't named, such as most elements' outer s, or in no orbital, as between the atoms. Most metals' empty p shells aren't projected on, so their neighbours' counts and shares take in part of that weight.", "The d shell of La is wide enough to take in part of the neighbours' states, so its weight in the filled states and at the Fermi level can be too high.", "The f shell of La is empty in the free atom, so its count is mixed in from other states, and its weight in the filled states and at the Fermi level depends much on the projection.", "These states are calculated without spin–orbit coupling, which would split Sn 5p."], "values": {"filled_shells": {"La 5d": {"electrons_per_atom": 2.2, "centre_eV": -2.46, "lower_mark_eV": -7.3, "upper_mark_eV": -0.3}, "La 4f": {"electrons_per_atom": 0.2, "centre_eV": -1.65, "lower_mark_eV": -4.6, "upper_mark_eV": -0.2}, "Ni 3d": {"electrons_per_atom": 8.9, "centre_eV": -1.76, "lower_mark_eV": -2.9, "upper_mark_eV": -0.8}, "Sn 5s": {"electrons_per_atom": 1.4, "centre_eV": -7.71, "lower_mark_eV": -9.2, "upper_mark_eV": -4.0}, "Sn 5p": {"electrons_per_atom": 2.9, "centre_eV": -2.81, "lower_mark_eV": -5.4, "upper_mark_eV": -0.6}, "Ge 4s": {"electrons_per_atom": 1.5, "centre_eV": -8.65, "lower_mark_eV": -10.4, "upper_mark_eV": -4.1}, "Ge 4p": {"electrons_per_atom": 2.9, "centre_eV": -3.07, "lower_mark_eV": -6.6, "upper_mark_eV": -0.7}}, "states_at_the_fermi_level_per_eV_per_atom": 0.65, "mean_states_per_eV_per_atom_in_ranges_from_the_fermi_level": {"−1.5 to 0 eV": 1.13, "−0.3 to 0 eV": 0.7, "0 to 0.3 eV": 0.55, "0 to 1.5 eV": 0.41}, "shares_at_the_fermi_level_percent": {"Ni 3d": 40, "La 5d": 24, "Sn 5p": 20, "Ge 4p": 4, "La 4f": 3, "Sn 5s": 2, "Ge 4s": 1, "the rest": 6}, "states_at_the_fermi_level_per_eV_per_atom_of_its_element": {"La 5d": 0.78, "La 4f": 0.088, "Ni 3d": 0.66, "Sn 5s": 0.04, "Sn 5p": 0.43, "Ge 4s": 0.056, "Ge 4p": 0.27}}, "structure": {"cell": {"a": 4.415, "c": 10.041}, "sites": [["La", "2g", 0, 0.5, 0.2492], ["Ni", "1a", 0, 0, 0], ["Ni", "1b", 0.5, 0.5, 0], ["Ni", "2g", 0, 0.5, 0.6175], ["Sn", "1c", 0.5, 0.5, 0.5], ["Sn", "2g", 0, 0.5, 0.8729], ["Ge", "1d", 0, 0, 0.5]], "relaxed_in": "r²SCAN", "starting_structure": "a calculated one from the Alexandria database"}, "ground_state": {"method": "r²SCAN", "program": "our DFT code", "energy_above_hull_meV_per_atom": 33, "magnetic_order": "none"}, "notes_on_the_results": {"notes": ["Within 1.5 eV of the Fermi level the density of states, per eV and atom and averaged over about 0.1 eV, is highest (2.73) at the lower end of that range. Within 1.5 eV of the Fermi level it is lowest (0.23) at +1.25 eV."]}, "run_times": {"this_property": ["Our DFT code, r²SCAN single point with density of states (10 atoms, 256 k-points, 1,575-point k-mesh for the density of states): 57 s on 16 vCPUs (AMD EPYC)."]}}